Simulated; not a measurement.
{"formula": "Cr2B", "space_group": "Fddd", "property": "dilute substitutional solute", "of": {"solute": "Al"}, "method": {"name": "r²SCAN supercell, relaxed in a fixed cell and corrected for its strain", "program": "dft", "known_error": "In pure non-magnetic metals, plain r²SCAN missed 22 measured heats of solution by 0.13 eV on average and up to 0.5, 32 changes of volume by 0.6 Å³ and up to 3.8, with transition metals' the worst, and 18 bindings with a vacancy by 0.07 eV and up to 0.2, and all three heats at saturation were 0.3 to 0.7 eV too high; no compound was checked; no magnet was checked in this functional."}, "notes": ["One atom of Al took the place of one of Cr or B in an antiferromagnetic supercell of 96 atoms that repeats every 9.7 Å, and the atoms were relaxed in the fixed cell. Each of three unlike sites was calculated.", "An element's sites are numbered in the order in which the structure lists them.", "The remaining notes are on the crystal's structure and ground state.", "r²SCAN puts the magnetic metals Cr, Fe and Co too low in energy beside many of their compounds, so one that has been made can seem unstable, most of all where that element is among its competing phases.", "r²SCAN can give a metal moments that are too large, or that the real one lacks, and can choose the wrong order."], "caution": "Some of these results are doubtful; see the notes after them.", "structure": {"origin_choice": 2, "cell": {"a": 4.228, "b": 7.338, "c": 14.582}, "sites": [["Cr", "16f", 0.125, 0.2908, 0.125], ["Cr", "16g", 0.125, 0.125, 0.5412], ["B", "16g", 0.125, 0.125, 0.2505]], "relaxed_in": "r²SCAN", "starting_structure": "a calculated one from the Materials Project"}, "values": {"heat_of_solution_from_its_element_eV": null, "heat_of_solution_at_saturation_eV": null, "change_of_volume_Å3_per_solute_atom": null}, "ground_state": {"method": "r²SCAN", "program": "dft", "energy_above_hull_meV_per_atom": 58, "magnetic_order": "antiferromagnetic"}, "notes_on_the_results": {"notes": ["With the Al on Cr2, a check fails. It changes the moments of atoms over 5.0 Å away by up to 0.3 μB, so the supercell has left the crystal's magnetic state. So the numbers below are only as calculated, and none counts as a value.", "Its heat of solution on Cr1 is 0.01 eV, counted from fcc Al (space group Fm-3m). By these energies the host lies above a mixture of other phases, and so can't grow in equilibrium. The conditions that those would set stand in for its growth, with a chemical potential, counted from the element at 0 K, of 0.00 eV for Cr. The heat would be 0.04 eV on Cr2 and 2.27 eV on B. At saturation the heat on Cr1 is 0.57 eV, with chemical potentials, counted from the elements at 0 K, of −0.57 eV for Al and 0.00 eV for Cr, in equilibrium with elemental Cr and solid Cr₄Al from Alexandria. That heat depends on how stable solid Cr₄Al really is, for which only a predicted structure was used. The higher the heat at saturation, the less dissolves. The host lies 58 meV per atom above its competing phases of other formulas, and is taken as level with them for the chemical potentials, which is a convention: setting them by the host and some of those phases could move a heat by many times that much.", "With the Al on Cr1, relaxing moves the nearest atoms: 4 B by 0.08 Å outwards on average; 3 Cr by 0.06 Å outwards on average. The Al ends 0.03 Å off the site, and as nearest neighbours has 4 B at 2.25 to 2.31 Å and 3 Cr at 2.50 Å. By the cell's stress and the host's bulk modulus, each atom of Al would swell the crystal by 3.6 Å³, or 38% of a mean atom's volume. The Al itself has next to no moment. The cell has a net moment of 1.57 μB.", "With the Al on B, a check fails. It changes the moments of atoms over 5.2 Å away by up to 0.4 μB, so the supercell has left the crystal's magnetic state. That bears only on a much dearer site's figure.", "No site between the atoms was calculated. Each cell was relaxed again after the Al had been pushed 0.3 Å off its place, so that no symmetry could hold it. That gained no more than 0.02 eV. A lower form may still have been missed. Zero-point motion and the entropy of vibrations are left out.", "The remaining notes are on the crystal's structure and ground state.", "In its magnetic order, a distortion shifts atoms by up to 0.02 Å, which is averaged out in the structure that is given."]}, "run_times": {"this_property": ["Choice of a supercell: 2 s on 16 vCPUs (AMD EPYC).", "r²SCAN single point (12 atoms, 1,280 k-points, spin-polarised): 2.3 min on 16 vCPUs (AMD EPYC).", "r²SCAN single point, 2 runs (12 atoms, 1,280 k-points, spin-polarised): 2.0 to 2.3 min each on 16 vCPUs (AMD EPYC).", "r²SCAN single point, 4 runs (96 atoms, 160 k-points, spin-polarised): 10 to 16 min each on 32 vCPUs (AMD EPYC), summing to 55 min.", "r²SCAN relaxation in a fixed cell, 9 runs (96 atoms, 24 k-points, spin-polarised): from 6.8 min (6 steps) to 11 min (7 steps) on 16 vCPUs (AMD EPYC), summing to 74 min.", "Together these used 51 vCPU-hours.", "Its runs, timed or not, include those on the perfect crystal, but not any shared ones behind its elements' energies and its competing phases."]}}